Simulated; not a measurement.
{"formula": "BaF2", "space_group": "Pnma", "property": "point defect", "of": {"defect": "interstitial H"}, "method": {"name": "r²SCAN supercell at one k-point, searched from several starting structures in PBEsol, relaxed in VASP, given its energies by single points in our DFT code, corrected for its size, and set against HSE06's band edges", "program": "VASP 6.6.1 for the supercells' structures, with our DFT code for their energies, our DFT code for the band edges and the permittivity, and pydefect 0.10.1 for the correction", "known_error": "Hydrogen's levels were 0.07 eV from measured ones on average in eight semiconductors, though in wide gaps it came out deep where a shallow state is also seen; formation energies were 0.5 eV off for Schottky and Frenkel pairs, nearly all in halides, and a like calculation of neutral oxygen vacancies was 0.8 eV off. All those tests but the oxygen vacancies' had VASP's energies for the supercells, and not our DFT code's. The cells weren't relaxed again in our DFT code, which would usually change the energies only slightly."}, "notes": ["Charges from +1 to −1 were calculated, in a supercell of 48 atoms whose images lie 10.4 Å apart. There, at one mean-value k-point, away from Γ, VASP relaxed 13 defect structures with PBEsol, and then, with r²SCAN, the best at each charge that the defect held. A relaxation stops, often at its first step in the second functional, once it is predicted to gain under 4 meV more in the first or 8 meV in the second, and that gain is counted. One that runs out of steps may have up to 50 meV left. The size correction (after Kumagai and Oba) uses a static permittivity of 10.1 to 11.3 by axis.", "Only its likeliest places were calculated, so a lower one may have been missed. Only the nearest neighbours are listed, so longer bonds may be left out. HSE06 often makes so wide a gap too narrow, by a few tenths of an eV or, in the widest, by over 2 eV, so levels may lie further from one edge or both than is given, and one just inside the true gap may be missed. The edges' error also passes into the formation energies of charged states, and of those with a shallow or localised carrier.", "The remaining notes are on the crystal's structure and ground state.", "A real form can lie above another if it is made at high pressure or temperature. DFT can also misrank two forms, as r²SCAN puts rutile above anatase, and hcp Co above bcc.", "The gap of a halide in r²SCAN is typically 25 to 35% too narrow, by our tests."], "values": {"host_band_gap_eV": 9.12, "stable_charges": [1, -1], "transition_levels": [{"charges": "+1/-1", "above_valence_band_eV": 5.88, "below_conduction_band_eV": 3.24}], "formation_energy_with_fermi_level_at_valence_band_top_eV": {"+1": -3.18, "0": 3.5, "-1": 8.58}, "formation_energy_with_fermi_level_in_mid_gap_eV": 1.38, "growth_for_these_energies": {"favours_the_defect": "most", "chemical_potentials_from_elements_at_0_K_eV": {"H": -0.71}, "in_equilibrium_with": ["H₂ gas at 1000 K and 1 bar"]}}, "structure": {"cell": {"a": 6.692, "b": 4.042, "c": 7.929}, "sites": [["Ba", "4c", 0.2492, 0.25, 0.1161], ["F", "4c", 0.3578, 0.25, 0.4308], ["F", "4c", 0.4699, 0.25, 0.8305]], "relaxed_in": "r²SCAN", "starting_structure": "a calculated one from the Materials Project"}, "ground_state": {"method": "r²SCAN", "program": "our DFT code", "energy_above_hull_meV_per_atom": 20, "magnetic_order": "none"}, "notes_on_the_results": {"notes": ["Aligned by the mean electrostatic potential, HSE06's valence-band top lies 1.03 eV below r²SCAN's, and its conduction-band bottom 0.34 eV above r²SCAN's, whose gap is 7.75 eV with the supercell's settings. Unless it is said below, a deep level stays put while those edges move, so its depth changes by that edge's shift.", "The formation energies and levels are from single points in our DFT code with r²SCAN, at the same k-point, on the structures that VASP relaxed: the perfect cell's and the defect's at charges of +1, 0 and −1. The elements' energies are our DFT code's too, as the chemical potentials are. The structures, the spins and the orbitals that decide which states count are VASP's. So are r²SCAN's own gap and band edges above.", "The level (+1/−1) takes more than one electron at once (negative U), and there the charge 0 lies 0.80 eV higher.", "At a charge of +1, it has 2 F at 1.08 to 1.23 Å. At a charge of −1, it has 4 F at 2.32 to 2.56 Å and 4 Ba at 2.36 to 2.62 Å.", "H₂ is taken as no richer than at 1000 K and 1 bar, and all else is at 0 K. Steam and hydrogen's other gaseous compounds are counted only as solids at 0 K, so in a crystal that hydrogen reduces easily the true formation energy is higher. With the Fermi level less than 3.18 eV above the valence-band top, or less than 0.54 eV below the conduction-band bottom, its energy is below zero, so it would form until it had pushed the Fermi level back.", "The remaining notes are on the crystal's structure and ground state.", "The crystal lies 20 meV per atom above another structure of this formula, a measured one (COD 9009004) in space group Fm-3m."]}, "run_times": {"this_property": ["Our DFT code, r²SCAN single point (12 atoms, 54 k-points): 9 s on 4 vCPUs (AMD EPYC).", "Our DFT code, HSE06 single point (12 atoms, 45 k-points): 27 s on 16 vCPUs (AMD EPYC).", "Our DFT code, r²SCAN single point with band energies (12 atoms, 108 k-points, bands at 4 k-points): 12 s on 4 vCPUs (AMD EPYC).", "Our DFT code, r²SCAN DFPT Γ-point phonons, permittivity and Born charges with their ground state (12 atoms, 54 k-points, further k-points of its own for the field's response): 25 s on 16 vCPUs (AMD EPYC).", "pydefect, finite-size charge corrections, 13 runs: 2 to 4 s each on 4 vCPUs (AMD EPYC), summing to 38 s.", "Our DFT code, r²SCAN single point, 4 runs (1 k-point): from 18 s (49 atoms, charged cell) to 41 s (49 atoms, spin-polarised) on 4 vCPUs (Intel Xeon), summing to 1.9 min.", "Its runs, timed or not, include those on the perfect crystal, and any on an element, but not those behind its hull of competing phases."]}}